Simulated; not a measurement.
{"formula": "YHfIrO6", "space_group": "P-31c", "property": "relaxed structure and formation energy", "method": {"name": "r²SCAN", "program": "our DFT code", "known_error": "On oxides and halides in our tests, it missed measured formation enthalpies by 0.07 eV per atom and volumes by 1% on average. Its competing phases and elements may have used any of our builds. Put on one zero, their energies agreed within 0.13 meV per atom in nine of ten, but about one magnetic run in fifty ended in another state."}, "notes": ["A learned potential took the relaxation's first steps, and DFT finished it. No distortion of lower symmetry was looked for, except any that an order of spins or orbitals brings, so the crystal may be unstable against one.", "The values with spin–orbit coupling rest on a further run, with no atom moved and the spins started along c. All the others leave it out. In our tests on six compounds, our DFT code and VASP differed by 0.01 eV per atom on average in the coupling's effect on the formation energy.", "The hull is built from a list of measured and predicted phases of these elements, in the same method. Most of those were relaxed by a learned potential and then loosely by DFT, which in a few left the potential's cell as it was.", "In our tests the cohesive energies of 22 transition metals missed by 0.4 eV per atom on average, and a compound carries its elements' errors in proportion.", "Our list of phases has no other structure of this formula, so none was compared.", "The magnetic orders were compared without spin–orbit coupling, which is strong on Ir, and can change which is lowest.", "r²SCAN can choose the wrong magnetic order, or give one to a crystal that really has none."], "caution": "Some of these results are doubtful; see the notes after them.", "structure": {"cell": {"a": 5.251, "c": 9.773}, "sites": [["Y", "2b", 0, 0, 0], ["Hf", "2c", "1/3", "2/3", 0.25], ["Ir", "2d", "2/3", "1/3", 0.25], ["O", "12i", 0.0161, 0.3604, 0.6375]], "relaxed_in": "r²SCAN", "before_relaxation": {"source": "a calculated one from the Alexandria database", "space_group": "P-31c", "cell": {"a": 5.294, "c": 9.866}, "sites": [["Y", "2b", 0, 0, 0], ["Hf", "2c", "1/3", "2/3", 0.25], ["Ir", "2d", "2/3", "1/3", 0.25], ["O", "12i", 0.0136, 0.3586, 0.6379]]}}, "values": {"formation_energy_eV_per_atom": -2.589, "energy_above_hull_meV_per_atom": 95, "cohesive_energy_eV_per_atom": 6.44, "band_gap_eV": 0.29, "gap_is_direct": true, "least_direct_gap_eV": 0.29, "density_g_per_cm3": 7.91, "volume_Å3_per_atom": 12.97, "magnetic_order": "antiferromagnetic", "kind_of_order_is_decided_in_this_method": true, "net_moment_μB_per_formula_unit": 0.0, "formation_energy_with_spin_orbit_eV_per_atom": -2.605, "band_gap_with_spin_orbit_eV": 0.24, "dimensions_of_bonding": 3, "is_polar": false, "nearest_neighbours_Å": {"Ir–O": 1.97, "Hf–O": 2.08, "Y–O": 2.29}, "neighbours": {"Y": "6 O at 2.29 Å [YO₆ octahedron]", "Hf": "6 O at 2.08 Å [HfO₆ octahedron, angles 81 to 95°]", "Ir": "6 O at 1.97 Å [IrO₆ octahedron]", "O": "1 Ir at 1.97 Å, 1 Hf at 2.08 Å and 1 Y at 2.29 Å"}, "shortest_distances_of_other_pairs_Å": {"Hf–Ir": 3.03, "Y–Hf": 3.89, "Y–Ir": 3.89}, "lowest_mixture_of_other_formulas": [{"formula": "Y2Hf4O11", "space_group": "Cm", "share_of_atoms": 0.472, "formation_energy_eV_per_atom": -3.852, "structure_is_from": "our own calculations"}, {"formula": "IrO2", "space_group": "P4_2/mnm", "share_of_atoms": 0.278, "formation_energy_eV_per_atom": -0.949, "structure_is_from": "the Materials Project"}, {"formula": "Y3IrO7", "space_group": "Cmcm", "share_of_atoms": 0.204, "formation_energy_eV_per_atom": -2.945, "structure_is_from": "Alexandria"}, {"formula": "O2", "space_group": "C2/m", "share_of_atoms": 0.046, "formation_energy_eV_per_atom": -0.028, "structure_is_from": "the Materials Project"}], "energy_above_that_mixture_meV_per_atom": 95}, "notes_on_the_results": {"notes": ["Through its 6 O, Y shares corners with 6 Hf and 6 Ir. Through its 6 O, Hf shares edges with 3 Ir, and corners with 6 Y. Through its 6 O, Ir shares edges with 3 Hf, and corners with 6 Y.", "The formation energy is relative to hcp Y (ferromagnetic in r²SCAN, unlike the real metal; the moments lower that metal by about 40 meV per Y atom), hcp Hf, fcc Ir and O₂ molecules.", "The starting structure's symmetry leaves electrons in a partly filled degenerate level, so strains that split it were tried too, and led to this state.", "A distortion to a lower symmetry strains the crystal by up to 0.7% and shifts atoms by up to 0.06 Å, which is averaged out in the structure that is given. Before that averaging, Ir has 6 O (2 at 1.93 and 4 at 1.99 Å).", "The band gap is direct, at a point near k = (0.46, −0.23, 0.45). Here k is in the reciprocal axes of the conventional cell.", "Spin–orbit coupling changes the gap by at most a third, and on average narrows the direct gaps by under a third of the least one, so the bands are taken not to be inverted by it.", "Without a U, the gap in r²SCAN of a compound with moments on an open d shell can be several times too narrow.", "By the formula's charges, its Ir has four 5d electrons, and in an octahedron spin–orbit coupling usually leaves such an ion with no moment (J = 0). So the real crystal may well have no moments on Ir, and no order of them. In our tests K₂OsBr₆ and Ba₂YIrO₆ kept their moments even with the coupling, though both are really non-magnetic (Warzanowski et al., doi:10.1103/PhysRevB.108.125120, 2023; and Hammerath et al., arXiv:1707.06027, 2017)."]}, "run_times": {"relaxation_and_ground_state": ["The learned potential PET-MAD, first guess at the structure, which DFT may not use (18 atoms): 15 s on 4 vCPUs (AMD EPYC).", "Our DFT code, r²SCAN single point, 7 runs (18 atoms): from 11 s (150 k-points, light settings) to 26 s (150 k-points, spin-polarised, light settings) on 4 vCPUs (AMD EPYC), summing to 2.1 min.", "Our DFT code, r²SCAN single point, 26 runs (spin-polarised): from 8 s (18 atoms, 192 k-points, light settings) to 3.2 min (36 atoms, 300 k-points) on 16 vCPUs (AMD EPYC), summing to 13 min.", "Our DFT code, r²SCAN relaxation, 4 runs (spin-polarised): from 12 s (18 atoms, 196 k-points, 5 steps) to 2.8 min (36 atoms, 80 k-points, 9 steps) on 16 vCPUs (AMD EPYC), summing to 5.0 min.", "Our DFT code, r²SCAN single point with band energies, 4 runs (18 atoms, spin-polarised): from 15 s (48 k-points, bands at 14 k-points) to 42 s (160 k-points, bands at 164 k-points) on 16 vCPUs (AMD EPYC), summing to 1.8 min.", "Our DFT code, r²SCAN+SOC single point with band energies, 2 runs (18 atoms, 48 k-points): 30 s (bands at 14 k-points) and 50 s (with a search for the band edges over many further k-points) on 16 vCPUs (AMD EPYC).", "Together these used 5.8 vCPU-hours."]}}